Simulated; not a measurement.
{"formula": "CsCu3Zn2V2O10Cl", "space_group": "C2", "property": "orbital make-up of the electronic states", "method": {"name": "r²SCAN+U (U = 3 eV on Cu and 1 eV on V), with Löwdin's projections of the states", "program": "our DFT code", "known_error": "In our tests on eleven compounds of Cr to Ni, VASP's U, which acts on other orbitals than our DFT code's, gave the d states 1 to 9 points more of the valence edge, in one made the lowest empty state another band's, and moved the d states' centre up by up to 0.4 eV and the anion's p down by up to 0.6 in the five where those were compared, while another choice of orbitals often changes a share by 10 to 60% of itself."}, "notes": ["Our DFT code projects the states on free atoms' orbitals, made orthogonal by Löwdin's method, and our own script averages over energy, so counts and shares are approximate.", "A shell's centre is the mean energy of the middle 80% of its filled states, over all its element's atoms, and its marks are the means around their 10% and 90% points. Its count includes its share of the bonds, so a formally empty shell has one too.", "What a shell has below the lowest energy that is counted, as in the 2s bands of N, O and F, is left out, so its count can be short.", "In our tests against measurement (in arXiv:1505.05245 and arXiv:2007.11150), r²SCAN put the d states of Zn and Cd 1.6 to 3.2 eV too high.", "Energies are from the valence-band top, and states are counted down to −12 eV, or −17 for Cs 5p and Zn 3d. A shell may have gaps between its marks, so its centre is a mean and needn't be a level. Weight in a distant band can pull a mark far out, and the centre too.", "The U lowers the filled states of the shell that it acts on and raises the empty ones, so these figures depend on its size.", "The shares of the highest filled and the lowest empty state are means over any states that are degenerate with them. Those within 0.3 eV can differ, since a flatter band nearby can outweigh that state.", "The rest of the states lies in shells that aren't named, such as most elements' outer s, or in no orbital, as between the atoms. Most metals' empty p shells aren't projected on, so their neighbours' counts and shares take in part of that weight.", "The empty d shell of Cs isn't projected on, so the other atoms' shares take in part of that weight.", "These states are calculated without spin–orbit coupling, which would split Cs 5p.", "The remaining notes are on the crystal's structure and ground state.", "In our tests on ten oxides and oxychlorides of divalent Cu, the gap in r²SCAN with a U missed measured ones by 0.4 eV on average, and was from 1.0 too narrow to 0.4 too wide.", "r²SCAN+U can choose the wrong magnetic order, or give one to a crystal that really has none."], "caution": "The crystal's structure or ground state is in some doubt; see the notes after the results.", "values": {"filled_shells": {"Cs 5p": {"electrons_per_atom": 6.0, "centre_eV": -7.82, "lower_mark_eV": -7.9, "upper_mark_eV": -7.8}, "Cu 3d": {"electrons_per_atom": 9.2, "centre_eV": -3.43, "lower_mark_eV": -5.7, "upper_mark_eV": -1.5}, "Zn 3d": {"electrons_per_atom": 9.9, "centre_eV": -4.98, "lower_mark_eV": -6.0, "upper_mark_eV": -2.7}, "V 3d": {"electrons_per_atom": 2.9, "centre_eV": -4.12, "lower_mark_eV": -5.9, "upper_mark_eV": -2.2}, "O 2p": {"electrons_per_atom": 5.0, "centre_eV": -3.35, "lower_mark_eV": -6.0, "upper_mark_eV": -1.2}, "Cl 3p": {"electrons_per_atom": 5.7, "centre_eV": -0.97, "lower_mark_eV": -2.8, "upper_mark_eV": -0.5}}, "shares_within_0.3_eV_of_the_valence_band_top_percent": {"O 2p": 57, "Cu 3d": 23, "Cl 3p": 11, "V 3d": 2, "Zn 3d": 2, "the rest": 4}, "shares_within_0.3_eV_of_the_conduction_band_bottom_percent": {"Cu 3d": 50, "O 2p": 22, "V 3d": 19, "Cl 3p": 1, "the rest": 8}, "shares_of_the_highest_filled_state_percent": {"O 2p": 66, "Cu 3d": 25, "Cl 3p": 3, "V 3d": 2, "Zn 3d": 1, "the rest": 4}, "shares_of_the_lowest_empty_state_percent": {"Cu 3d": 50, "V 3d": 22, "O 2p": 17, "the rest": 10}}, "structure": {"cell": {"a": 10.939, "b": 6.402, "c": 8.48, "beta": 90.09}, "sites": [["Cs", "2a", 0, 0, 0], ["Cu", "2b", 0, 0.5259, 0.5], ["Cu", "4c", 0.2429, 0.7657, 0.4997], ["Zn", "4c", 0.1671, 0.5073, 0.2258], ["V", "4c", 0.1683, 0.5078, 0.8017], ["O", "4c", 0.0176, 0.5047, 0.7395], ["O", "4c", 0.1678, 0.5086, 0.4632], ["O", "4c", 0.1706, 0.5082, 0.9985], ["O", "4c", 0.2408, 0.7329, 0.7369], ["O", "4c", 0.2449, 0.2867, 0.7374], ["Cl", "2b", 0, 0.9528, 0.5]], "relaxed_in": "r²SCAN+U (U = 3 eV on Cu and 1 eV on V)", "starting_structure": "a calculated one from the Open Quantum Materials Database"}, "ground_state": {"method": "r²SCAN+U", "program": "our DFT code", "energy_above_hull_meV_per_atom": 11, "magnetic_order": "antiferromagnetic"}, "notes_on_the_results": {"notes": ["The highest energy at which Cs 5p holds most of the states is −7.74 eV, and the next band begins 0.85 eV above that.", "The remaining notes are on the crystal's structure and ground state.", "The crystal's relaxation began in space group P-3m1 with 19 atoms in the primitive cell, and didn't keep that symmetry.", "The electrons with a U may settle in several states, and this is the lowest that a search found in this cell."]}, "run_times": {"this_property": ["Our DFT code, r²SCAN+U single point with density of states (38 atoms, 36 k-points, 315-point k-mesh for the density of states, spin-polarised): 4.3 min on 16 vCPUs (AMD EPYC)."]}}